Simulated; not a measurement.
{"formula": "SrRh2As2", "space_group": "P2_1/c", "property": "Bader charges", "method": {"name": "r²SCAN, with Bader's analysis of the density", "program": "our DFT code", "known_error": "In our tests on over 100 crystals, our DFT code's and VASP's mean charges of an element differed by 0.01 e in the median, and by about 0.3 e at most, in perchlorates, where our DFT code's match a calculation with all the electrons."}, "notes": ["Sites are numbered by element in the order of the structure's list, and are given only where an element's atoms differ by 0.05 e or more.", "A Bader charge is not an oxidation state: in a salt it's usually smaller, and in an alloy it also counts how the atoms share the space.", "Our own script averages the atoms' charges, and gives any maximum of the density on a bond between two like atoms of a non-metal or metalloid to those atoms.", "Electrons between the atoms, as in an electride, count as an atom's unless the density has a maximum there."], "structure": {"cell": {"a": 4.227, "b": 11.388, "c": 8.436, "beta": 95.54}, "sites": [["Sr", "4e", 0.244, 0.2455, 0.1355], ["Rh", "4e", 0.2215, 0.0077, 0.8813], ["Rh", "4e", 0.3136, 0.5111, 0.8518], ["As", "4e", 0.1821, 0.5888, 0.1131], ["As", "4e", 0.2794, 0.6209, 0.6094]], "relaxed_in": "r²SCAN", "starting_structure": "a calculated one from the Materials Cloud three-dimensional crystals database, as copied in the data set Massive Atomic Diversity"}, "values": {"mean_charges_e": {"Sr": 1.45, "Rh": -0.38, "As": -0.35}, "charges_of_unlike_sites_e": {"Rh1": -0.33, "Rh2": -0.42, "As1": -0.28, "As2": -0.41}, "mean_basin_volumes_Å3": {"Sr": 19.1, "Rh": 19.0, "As": 21.9}}, "ground_state": {"method": "r²SCAN", "program": "our DFT code", "energy_above_hull_meV_per_atom": 0, "magnetic_order": "none"}, "run_times": {"this_property": ["Our DFT code, r²SCAN single point with Bader charges (20 atoms, 216 k-points): 45 s on 16 vCPUs (AMD EPYC)."]}}